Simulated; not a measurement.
{"series": "Loss of NMe2 from Ge(NMe2)ₙMe₄₋ₙ as a radical, in the gas", "what_changes": "the number of NMe2 ligands, n", "about": "These values are gathered from the members' own records, and the series may have further members that aren't given here. A pair of members is compared in the methods that have both. The methods disagree on it if two put it in opposite orders, each by more than any stated margin, and it's otherwise too close to tell if one is within that margin. Signs are counted likewise. A percentage is null where the mean size is within the margin. Agreement between methods doesn't show that they're right.", "quantities": [{"quantity": "the reaction's enthalpy at 298 K, in kJ/mol", "methods_and_checks": ["Single points, in Gaussian bases, on PBE0-D3(BJ) structures, with shared vibrational and spin–orbit terms. CCSD(T) is in a triple-zeta basis, with MP2's correction to quadruple zeta. A member may never have been made. The check that follows covers only the members that are marked as within it. On 36 measured main-group bond enthalpies (nearly all to H, halogens or alkyls, and none of them to Ga or In), ωB97M-V is off by a mean of 10 kJ/mol (3.1%), and passes the marks that were set beforehand."], "members": [{"member": "GeMe3(NMe2)", "ωB97M-V": 314.9, "PBE0-D3(BJ)": 301.0, "r²SCAN-D4": 287.2, "ωB97M(2)": 326.0, "CCSD(T)": 325.8}, {"member": "GeMe2(NMe2)2", "ωB97M-V": 305.8, "PBE0-D3(BJ)": 289.9, "r²SCAN-D4": 272.1, "ωB97M(2)": 316.3, "CCSD(T)": 316.4}, {"member": "GeMe(NMe2)3", "ωB97M-V": 309.5, "PBE0-D3(BJ)": 291.6, "r²SCAN-D4": 269.5, "ωB97M(2)": 319.1, "CCSD(T)": 320.0}, {"member": "Ge(NMe2)4", "ωB97M-V": 305.3, "PBE0-D3(BJ)": 283.3, "r²SCAN-D4": 257.6, "ωB97M(2)": 313.8, "CCSD(T)": 316.0}], "agreement": {"margin": 4.0, "all methods": {"on_each_member's_sign": {"agree": 4, "disagree": 0}, "on_each_pair's_order": {"agree": 3, "disagree": 0, "too_close_to_tell": 3}}, "PBE0-D3(BJ) against ωB97M-V": {"on_each_member's_sign": {"agree": 4, "disagree": 0}, "on_each_pair's_order": {"agree": 4, "disagree": 0, "too_close_to_tell": 2}, "mean_difference": -17.4, "mean_absolute_difference_as_percent_of_the_mean_size": 5.6, "mean_absolute_difference_in_changes_between_members_as_percent_of_their_mean_size": 80.9}, "r²SCAN-D4 against ωB97M-V": {"on_each_member's_sign": {"agree": 4, "disagree": 0}, "on_each_pair's_order": {"agree": 4, "disagree": 0, "too_close_to_tell": 2}, "mean_difference": -37.3, "mean_absolute_difference_as_percent_of_the_mean_size": 12.1, "mean_absolute_difference_in_changes_between_members_as_percent_of_their_mean_size": 204.0}, "ωB97M(2) against ωB97M-V": {"on_each_member's_sign": {"agree": 4, "disagree": 0}, "on_each_pair's_order": {"agree": 4, "disagree": 0, "too_close_to_tell": 2}, "mean_difference": 9.93, "mean_absolute_difference_as_percent_of_the_mean_size": 3.2, "mean_absolute_difference_in_changes_between_members_as_percent_of_their_mean_size": 26.8}, "CCSD(T) against ωB97M-V": {"on_each_member's_sign": {"agree": 4, "disagree": 0}, "on_each_pair's_order": {"agree": 3, "disagree": 0, "too_close_to_tell": 3}, "mean_difference": 10.7, "mean_absolute_difference_as_percent_of_the_mean_size": 3.5, "mean_absolute_difference_in_changes_between_members_as_percent_of_their_mean_size": 4.0}}}, {"quantity": "the length of the bond that breaks, in Å", "methods_and_checks": ["Relaxed in PBE0-D3(BJ), in the DFT code. On 33 measured gas-phase bond lengths, PBE0-D3(BJ) is off by a mean of 0.009 Å (0.5%), and passes the marks that were set beforehand."], "members": [{"member": "GeMe3(NMe2)", "PBE0-D3(BJ)": 1.853}, {"member": "GeMe2(NMe2)2", "PBE0-D3(BJ)": 1.839}, {"member": "GeMe(NMe2)3", "PBE0-D3(BJ)": 1.837}, {"member": "Ge(NMe2)4", "PBE0-D3(BJ)": 1.831}]}]}